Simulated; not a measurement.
{"formula": "MgAs2", "space_group": "P2_1/c", "property": "band gap under pressure", "method": {"name": "r²SCAN+rVV10, from cells of slightly less and more volume with the shape and atoms relaxed, at 0 K", "program": "dft", "known_error": "In our tests of r²SCAN on nine mostly stiff crystals without moments, the gap's dE/d ln V was on average 1.0 eV from the measured one and its dE/dP 7 meV per GPa, though a soft crystal's error per GPa can be many times that."}, "caution": "Some of these results are doubtful; see the notes after them.", "structure": {"cell": {"a": 9.759, "b": 7.988, "c": 8.343, "beta": 102.45}, "sites": [["Mg", "4e", 0.0732, 0.2498, 0.3881], ["Mg", "4e", 0.3862, 0.608, 0.2235], ["As", "4e", 0.0848, 0.7321, 0.9016], ["As", "4e", 0.2332, 0.5202, 0.4403], ["As", "4e", 0.2507, 0.5032, 0.9267], ["As", "4e", 0.379, 0.5624, 0.713]], "relaxed_in": "r²SCAN+rVV10", "starting_structure": "a guess, made by putting other elements into another crystal's structure, and relaxing or resizing it with learned potentials"}, "values": {"gap_slope_with_pressure_meV_per_GPa": null, "gap_slope_with_log_volume_eV": null, "least_direct_gap_slope_with_log_volume_eV": null, "hydrostatic_bulk_modulus_GPa": 42.4}, "ground_state": {"method": "r²SCAN+rVV10", "program": "dft", "energy_above_hull_meV_per_atom": 87, "band_gap_eV": 0.66, "magnetic_order": "none"}, "notes_on_the_results": {"notes": ["With 2% less and more volume (steps of 0.02 in ln V), and the shape and atoms relaxed, the pressure changes by +0.85 and −0.85 GPa, which is a bulk modulus of 42.4 GPa. Each 1% of volume changes a by 0.23%, b by 0.43% and c by 0.34%, and the angles too.", "The r²SCAN+rVV10 gap changes by +60 meV when squeezed and by −43 meV when stretched. Those make no single slope. The squeezed side alone gives a dE/d ln V of −3.00 eV and the stretched side −2.17, and neither counts as a result.", "The least direct gap changes by +82 meV when squeezed and by −52 meV when stretched. Those make no single slope. The squeezed side alone gives a dE/d ln V of −4.08 eV and the stretched side −2.60, and neither counts as a result.", "The remaining notes are on the crystal's structure and ground state.", "Another structure of this formula, one from Alexandria in space group I4_122, lies 39 meV per atom below the crystal.", "At its size, the gap in r²SCAN+rVV10 is typically 20 to 40% too narrow, by our tests, and can be under half the real one."]}, "run_times": {"this_property": ["r²SCAN+rVV10 relaxation in a fixed cell, 7 runs (24 atoms, 60 k-points): from 48 s (5 steps) to 1.8 min (6 steps) on 16 vCPUs, summing to 8.0 min.", "r²SCAN+rVV10 single point with band energies, 3 runs (24 atoms, 40 k-points): from 27 s (bands at 49 k-points) to 28 s (bands at 43 k-points) on 16 vCPUs (Intel Xeon), summing to 83 s.", "Together these used 2.5 vCPU-hours."]}}